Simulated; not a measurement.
{"formula": "ScPdCu", "space_group": "Cmcm", "property": "relaxed structure and formation energy", "method": {"name": "r²SCAN", "program": "dft", "known_error": "On alloys and other crystals with few anions or none in our tests, it missed measured formation enthalpies by 0.05 eV per atom and volumes by 1.5% on average. Its competing phases and elements may have used any of our builds. Put on one zero, their energies agreed within 0.13 meV per atom in nine of ten, but about one magnetic run in fifty ended in another state."}, "notes": ["A learned potential took the relaxation's first steps, and DFT finished it. No distortion of lower symmetry was looked for, except any that an order of spins or orbitals brings, so the crystal may be unstable against one.", "The hull is built from a list of measured and predicted phases of these elements, in the same method. Most of those were relaxed by a learned potential and then loosely by DFT, which in a few left the potential's cell as it was.", "In our tests the cohesive energies of 22 transition metals missed by 0.4 eV per atom on average, and a compound carries its elements' errors in proportion.", "The states at the Fermi level are averaged over about 0.1 eV.", "The formation energy is relative to hcp Sc (ferromagnetic in r²SCAN, unlike the real metal; the moments lower that metal by about 40 meV per Sc atom), fcc Pd (ferromagnetic in r²SCAN, unlike the real metal; the moments lower that metal by about 10 meV per Pd atom) and fcc Cu.", "Our list of phases has no other structure of this formula, so none was compared."], "structure": {"cell": {"a": 4.258, "b": 8.967, "c": 5.118}, "sites": [["Sc", "4c", 0, 0.2924, 0.25], ["Pd", "4c", 0, 0.5975, 0.25], ["Cu", "4a", 0, 0, 0]], "relaxed_in": "r²SCAN", "before_relaxation": {"source": "a calculated one from the Alexandria database", "space_group": "Cmcm", "cell": {"a": 4.308, "b": 8.993, "c": 5.177}, "sites": [["Sc", "4c", 0, 0.2928, 0.25], ["Pd", "4c", 0, 0.5995, 0.25], ["Cu", "4a", 0, 0, 0]]}}, "values": {"formation_energy_eV_per_atom": -0.586, "energy_above_hull_meV_per_atom": 43, "cohesive_energy_eV_per_atom": 4.59, "band_gap_eV": 0.0, "states_at_fermi_level_per_eV_per_atom": 0.64, "unenhanced_sommerfeld_coefficient_mJ_per_K2_per_mol_of_atoms": 1.51, "density_g_per_cm3": 7.3, "volume_Å3_per_atom": 16.29, "magnetic_order": "none", "dimensions_of_bonding": 3, "is_polar": false, "nearest_neighbours_Å": {"Cu–Cu": 2.56, "Pd–Cu": 2.63, "Sc–Pd": 2.74}, "neighbours": {"Sc": "5 Pd (3 at 2.74 and 2 at 2.75 Å), 6 Cu (2 at 2.92 and 4 at 3.10 Å) and 4 Sc at 3.41 Å", "Pd": "4 Cu at 2.63 Å, 5 Sc (3 at 2.74 and 2 at 2.75 Å) and 2 Pd at 3.10 Å", "Cu": "2 Cu at 2.56 Å, 4 Pd at 2.63 Å and 6 Sc (2 at 2.92 and 4 at 3.10 Å)"}, "lowest_mixture_of_other_formulas": [{"formula": "ScPd", "space_group": "Pm-3m", "share_of_atoms": 0.5, "formation_energy_eV_per_atom": -0.908, "structure_is_from": "the Materials Project"}, {"formula": "ScPdCu4", "space_group": "F-43m", "share_of_atoms": 0.5, "formation_energy_eV_per_atom": -0.35, "structure_is_from": "OQMD"}], "energy_above_that_mixture_meV_per_atom": 43}, "notes_on_the_results": {"notes": ["No lower state came from starting with parallel or opposed spins."]}, "run_times": {"relaxation_and_ground_state": ["The learned potential PET-MAD, first guess at the structure, which DFT may not use (6 atoms): 10 s on 4 vCPUs (AMD EPYC).", "r²SCAN single point, 10 runs: from 8 s (6 atoms, 384 k-points, light settings) to 33 s (12 atoms, 160 k-points, spin-polarised, light settings) on 4 vCPUs, summing to 2.8 min.", "r²SCAN single point, 2 runs (12 atoms, 192 k-points, spin-polarised, light settings): 9 to 15 s each on 16 vCPUs (AMD EPYC).", "r²SCAN relaxation (6 atoms, 480 k-points, 5 steps): 9 s on 16 vCPUs (AMD EPYC).", "r²SCAN single point with band energies (6 atoms, 480 k-points, bands at 394 k-points): 8 s on 16 vCPUs (AMD EPYC).", "Together these used 23 vCPU-minutes."]}}